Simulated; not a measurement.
{"formula": "Cd2Os(CN)6", "space_group": "P-31m", "property": "spin–orbit splittings at the band edges", "method": {"name": "r²SCAN with spin–orbit coupling", "program": "dft", "known_error": "In our tests on 11 semiconductors with no atom heavier than tellurium, r²SCAN's split-off energies were typically 5% under the measured ones (in Carrier and Wei, arXiv:cond-mat/0403409), while its gaps are usually too narrow, and its spin splittings have had only one test against measurement (Sakano et al., arXiv:1205.3005)."}, "notes": ["The bands, and so the gap, were made self-consistent with spin–orbit coupling, with no atom moved.", "The crystal has an inversion, which with time reversal keeps every level twofold, so no band's spins are split.", "The remaining notes are on the crystal's structure and ground state.", "The gap in r²SCAN is typically 20 to 30% too narrow, by our tests.", "With spin–orbit coupling a gap in r²SCAN is usually too narrow, so it needn't be nearer the real one than the gap without."], "structure": {"cell": {"a": 6.363, "c": 6.616}, "sites": [["Cd", "2c", "1/3", "2/3", 0], ["Os", "1b", 0, 0, 0.5], ["C", "6k", 0.2501, 0, 0.3153], ["N", "6k", 0.3864, 0, 0.1956]], "relaxed_in": "r²SCAN", "starting_structure": "a calculated one from the Open Quantum Materials Database"}, "values": {"r²SCAN_gap_without_the_coupling_eV": 2.96, "r²SCAN_gap_with_the_coupling_eV": 2.76, "valence_top_at": "Γ", "conduction_bottom_at": "Γ", "valence_split_off_energy_eV": 0.39, "valence_spin_splitting_meV": 0, "valence_spin_splitting_coefficient_α_eV_Å": 0, "conduction_spin_splitting_meV": 0, "conduction_spin_splitting_coefficient_α_eV_Å": 0}, "ground_state": {"method": "r²SCAN", "program": "dft", "energy_above_hull_meV_per_atom": 114, "magnetic_order": "none"}, "notes_on_the_results": {"notes": ["Without the coupling, the valence edge at Γ has three levels within 258 meV. With it, the second pair of levels there lies 340 meV lower than the first, and the third 517 meV lower. That fits one threefold level which the crystal field has split, with a split-off energy of 385 meV, though the levels' orbitals weren't examined. The coupling has the reverse of its sign in p orbitals, so papers often give this energy a minus sign.", "Without the coupling, the conduction edge isn't a threefold level that lies clear of the other bands, so it gets no split-off energy."]}, "run_times": {"this_property": ["r²SCAN+SOC single point with band energies (15 atoms, 4×4×4 k-mesh, with a search for the band edges over many further k-points): 8 s on 16 vCPUs (AMD EPYC)."]}}